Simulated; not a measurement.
{"material": "amorphous Ti₀.₈Al₀.₂O₁.₉ on InGaAs₂", "family": "amorphous insulators on silicon, germanium and other cubic channels", "design": {"channel": "InGaAs2", "host": "Ti", "guest": "Al", "share": 0.2, "nitrogen": 0}, "what": "one periodic stack of amorphous Ti₀.₈Al₀.₂O₁.₉ and InGaAs₂(001), with two interfaces", "formula": "Al10Ga24In24Ti40As40O107", "method": "A stack is periodic, with two abrupt interfaces on InGaAs₂(001), and has no native oxide, interlayer, hydrogen or fixed charge. Both of the channel's faces end in Ga and In. The insulator has just enough extra anions to take the electrons of the faces' cut bonds. The channel is an unstrained, ordered cell of eight atoms, and not a random alloy. The insulator was melted and quenched between the faces by the learned potential PET-MAD, with every mass set to 25 u, under restraints that keep the channel whole, its back bonds free of anions, the anions apart and the film unpolarised. Then r²SCAN relaxed it for up to about eight steps at one k-point, with the channel's inner planes held, and lined up the two sides by the potentials at their atoms. The insulator's edges are medians over 6 cells of the glass alone, which PET-MAD quenched and r²SCAN relaxed. They are from PBE0 with 1/ε∞ of exact exchange, in one snapshot of PET-MAD's zero-point and 300 K vibrations. The channel's edges are HSE06's at r²SCAN's lattice, with the valence edge raised as spin–orbit coupling raises r²SCAN's. The code is our DFT code, but for the channel's lattice and spin–orbit shift and the glass's ε∞, which are VASP's.", "check_against_measurements": {"summary": "This method failed its check, against internal photoemission from one group on 12 channels and photoemission from seven groups on silicon. Between channels, a change in the insulator's conduction edge over the channel's valence edge was 0.68 eV off (root mean square), where 0.5 was allowed and predicting no change gives 0.70. A change of insulator was 0.69 eV off for electrons, against 0.64, and 0.87 for holes, against 0.92. Without silica, both were about twice as far off as predicting no change. Against internal photoemission, the conduction edges of insulators other than silica lay 0.5 eV too low on silicon, on average, and 0.5 eV too high on germanium. Barriers for holes were 0.7 eV too high on average, and Al₂O₃'s and HfO₂'s on silicon 0.9 to 2.3 eV too high. Nine of the alloy channels weren't compared, SiGe among them. The channel's gap, which the barrier for electrons subtracts, is unchecked, as are the density, the permittivity and the bonds.", "properties": {}}, "caveats": ["The potential feels no long-range field, and it sets where the ions near the interface end up, and so the interface's dipole. Melting eight pairs again in r²SCAN moved their mean barriers by up to 0.7 eV, and the standard errors leave that out.", "A stack has a gap if r²SCAN gives it over 0.3 eV at its one k-point. The others are averaged in, and the mean is unsound if they are the majority.", "By our own rule, a cell is partly crystallised if its cations' strongest Bragg peak is over half a perfect crystal's. Glassy ones have 0.15 to 0.4 of it, and some lie between.", "The hybrid's gaps of these glasses can miss those of real films by about 2 eV either way. Silica's is 9.9 eV against a measured 8.9 (Afanas'ev and Stesmans, 2000)."], "this_stack": {"electron_barrier_ev": 1.667, "hole_barrier_ev": 2.528, "r2scan_gap_at_one_k_point_ev": 1.49}, "mean_of_all_stacks": {"electron_barrier_ev": 1.65, "hole_barrier_ev": 2.548, "percent_with_a_gap": 100.0}, "partly_crystallised": false, "strongest_bragg_peak_of_the_cations": 0.228, "mean_atom_of_the_channel_faces": {"bonds_to_insulator_anions": 2.188, "bonds_to_insulator_cations": 0.375, "bonds_along_the_face": 0.0, "share_with_under_four_bonds": 0.0}, "largest_force_left_ev_angstrom": 0.077, "quench_ps": 14.7, "structure_from_learned_potential": {"lattice_angstrom": [[11.782, 0.0, 0.0], [0.0, 11.782, 0.0], [0.0, 0.0, 30.954]], "sites_fractional": [["Ga", 0.9874, 0.0002, 0.4639], ["In", 0.2095, 0.2058, 0.4839], ["Ga", 0.9971, 0.4985, 0.4742], ["In", 0.2868, 0.7989, 0.4765], ["Ga", 0.5131, 0.007, 0.4682], ["In", 0.7199, 0.2204, 0.4721], ["Ga", 0.5316, 0.518, 0.486], ["In", 0.7706, 0.779, 0.4644], ["As", 0.1177, 0.3661, 0.4324], ["As", 0.3758, 0.1301, 0.4308], ["As", 0.1165, 0.8697, 0.4256], ["As", 0.397, 0.633, 0.4361], ["As", 0.6069, 0.3764, 0.431], ["As", 0.8842, 0.1416, 0.4241], ["As", 0.6158, 0.8782, 0.421], ["As", 0.8853, 0.6233, 0.4252], ["Ga", 0.0056, 0.2594, 0.3789], ["In", 0.2508, 0.0012, 0.3803], ["Ga", 0.0015, 0.7457, 0.379], ["In", 0.2557, 0.5029, 0.3858], ["Ga", 0.494, 0.2533, 0.3818], ["In", 0.7556, 0.006, 0.3782], ["Ga", 0.4979, 0.7469, 0.3799], ["In", 0.7451, 0.4958, 0.3816], ["As", 0.1151, 0.125, 0.333], ["As", 0.385, 0.375, 0.333], ["As", 0.1151, 0.625, 0.333], ["As", 0.385, 0.875, 0.333], ["As", 0.6151, 0.125, 0.333], ["As", 0.885, 0.375, 0.333], ["As", 0.6151, 0.625, 0.333], ["As", 0.885, 0.875, 0.333], ["Ga", 0.0, 0.0, 0.2855], ["In", 0.25, 0.25, 0.2855], ["Ga", 0.0, 0.5, 0.2855], ["In", 0.25, 0.75, 0.2855], ["Ga", 0.5, 0.0, 0.2855], ["In", 0.75, 0.25, 0.2855], ["Ga", 0.5, 0.5, 0.2855], ["In", 0.75, 0.75, 0.2855], ["As", 0.1151, 0.375, 0.2379], ["As", 0.385, 0.125, 0.2379], ["As", 0.1151, 0.875, 0.2379], ["As", 0.385, 0.625, 0.2379], ["As", 0.6151, 0.375, 0.2379], ["As", 0.885, 0.125, 0.2379], ["As", 0.6151, 0.875, 0.2379], ["As", 0.885, 0.625, 0.2379], ["Ga", 0.0, 0.25, 0.1903], ["In", 0.25, 0.0, 0.1903], ["Ga", 0.0, 0.75, 0.1903], ["In", 0.25, 0.5, 0.1903], ["Ga", 0.5, 0.25, 0.1903], ["In", 0.75, 0.0, 0.1903], ["Ga", 0.5, 0.75, 0.1903], ["In", 0.75, 0.5, 0.1903], ["As", 0.1151, 0.125, 0.1427], ["As", 0.385, 0.375, 0.1427], ["As", 0.1151, 0.625, 0.1427], ["As", 0.385, 0.875, 0.1427], ["As", 0.6151, 0.125, 0.1427], ["As", 0.885, 0.375, 0.1427], ["As", 0.6151, 0.625, 0.1427], ["As", 0.885, 0.875, 0.1427], ["Ga", 0.9998, 0.0007, 0.0937], ["In", 0.2454, 0.2532, 0.094], ["Ga", 0.0, 0.4993, 0.0945], ["In", 0.2511, 0.7472, 0.0929], ["Ga", 0.4986, 0.0027, 0.0961], ["In", 0.7482, 0.2514, 0.0931], ["Ga", 0.4909, 0.5113, 0.0974], ["In", 0.7568, 0.743, 0.0948], ["As", 0.1117, 0.3794, 0.0443], ["As", 0.3849, 0.1284, 0.0474], ["As", 0.1125, 0.8755, 0.0452], ["As", 0.4011, 0.6392, 0.0461], ["As", 0.6119, 0.3933, 0.0519], ["As", 0.8837, 0.1245, 0.0431], ["As", 0.6171, 0.8755, 0.0533], ["As", 0.8943, 0.6232, 0.0439], ["Ga", 0.0026, 0.2478, 0.997], ["In", 0.2632, 0.9892, 0.0012], ["Ga", 0.9999, 0.7572, 0.9923], ["In", 0.2768, 0.494, 0.0068], ["Ga", 0.4817, 0.2811, 0.0078], ["In", 0.7685, 0.9647, 0.0022], ["Ga", 0.5416, 0.7999, 0.9847], ["In", 0.7326, 0.5241, 1.0], ["O", 0.7632, 0.4756, 0.5872], ["O", 0.1655, 0.3997, 0.7246], ["O", 0.9768, 0.4836, 0.8966], ["O", 0.5935, 0.2538, 0.9664], ["O", 0.2118, 0.5843, 0.7565], ["Al", 0.8549, 0.8992, 0.5448], ["O", 0.3376, 0.1666, 0.6576], ["O", 0.0549, 0.0425, 0.8793], ["O", 0.7152, 0.2723, 0.5363], ["O", 0.9306, 0.8229, 0.661], ["O", 0.1515, 0.6858, 0.5876], ["O", 0.2431, 0.8726, 0.5371], ["O", 0.4111, 0.6899, 0.8289], ["Ti", 0.5002, 0.6133, 0.793], ["O", 0.3821, 0.3558, 0.7713], ["O", 0.6884, 0.6695, 0.6068], ["Ti", 0.3585, 0.8383, 0.8234], ["O", 0.217, 0.9693, 0.9373], ["O", 0.3229, 0.3588, 0.6114], ["O", 0.6558, 0.9116, 0.7511], ["O", 0.7727, 0.7695, 0.531], ["O", 0.6626, 0.5784, 0.5094], ["Ti", 0.9524, 0.6932, 0.6935], ["O", 0.513, 0.4804, 0.9198], ["Ti", 0.586, 0.9959, 0.7102], ["O", 0.9841, 0.6049, 0.7508], ["O", 0.7328, 0.443, 0.9382], ["O", 0.3704, 0.3594, 0.9785], ["O", 0.2458, 0.2936, 0.5408], ["Ti", 0.4425, 0.1305, 0.8711], ["O", 0.4827, 0.7468, 0.9272], ["O", 0.1375, 0.6008, 0.8776], ["O", 0.1035, 0.0563, 0.502], ["O", 0.1161, 0.0149, 0.593], ["O", 0.9052, 0.06, 0.6455], ["Ti", 0.6256, 0.8095, 0.6152], ["Al", 0.8063, 0.9149, 0.7676], ["O", 0.7104, 0.3701, 0.6594], ["O", 0.1137, 0.7454, 0.8022], ["O", 0.7639, 0.5095, 0.7705], ["O", 0.2416, 0.9603, 0.8356], ["O", 0.573, 0.5133, 0.8282], ["Ti", 0.4053, 0.3493, 0.556], ["Ti", 0.0178, 0.2696, 0.8116], ["Ti", 0.7533, 0.1389, 0.851], ["O", 0.6629, 0.8815, 0.9549], ["O", 0.4431, 0.9479, 0.6989], ["Al", 0.2429, 0.1101, 0.8231], ["O", 0.427, 0.9981, 0.8988], ["O", 0.0301, 0.8273, 0.8848], ["O", 0.8901, 0.9878, 0.7293], ["O", 0.2984, 0.4536, 0.8654], ["O", 0.3868, 0.1511, 0.8131], ["O", 0.3186, 0.5953, 0.6458], ["O", 0.3868, 0.4228, 0.6862], ["O", 0.8237, 0.6025, 0.6827], ["O", 0.4364, 0.4816, 0.5306], ["O", 0.0289, 0.2811, 0.8724], ["O", 0.3986, 0.8808, 0.9809], ["Ti", 0.3947, 0.927, 0.5605], ["Ti", 0.195, 0.7409, 0.7471], ["O", 0.9029, 0.6563, 0.8386], ["O", 0.1232, 0.1681, 0.7976], ["Ti", 0.6053, 0.335, 0.9196], ["O", 0.8563, 0.2264, 0.8173], ["O", 0.3091, 0.8238, 0.7694], ["O", 0.8751, 0.6551, 0.9335], ["O", 0.2566, 0.7808, 0.6918], ["O", 0.5488, 0.0933, 0.7584], ["Ti", 0.1356, 0.4383, 0.8744], ["Al", 0.5962, 0.0017, 0.8013], ["O", 0.8605, 0.9283, 0.4861], ["Ti", 0.1716, 0.5793, 0.6286], ["O", 0.7732, 0.2785, 0.7335], ["O", 0.6221, 0.3016, 0.7929], ["O", 0.6797, 0.6541, 0.8851], ["O", 0.5132, 0.84, 0.5777], ["O", 0.9315, 0.2639, 0.5837], ["O", 0.9161, 0.312, 0.9536], ["O", 0.1915, 0.346, 0.9195], ["O", 0.1192, 0.4546, 0.6017], ["O", 0.9119, 0.6187, 0.5607], ["Ti", 0.5733, 0.1683, 0.5553], ["O", 0.8312, 0.7607, 0.748], ["Ti", 0.7503, 0.0248, 0.6323], ["Ti", 0.8528, 0.3802, 0.9085], ["Al", 0.1146, 0.9468, 0.5437], ["O", 0.7271, 0.2668, 0.8909], ["O", 0.5118, 0.2735, 0.6001], ["Al", 0.5645, 0.6226, 0.9202], ["O", 0.9533, 0.3692, 0.7698], ["O", 0.4794, 0.2592, 0.5192], ["O", 0.2959, 0.5561, 0.9421], ["Ti", 0.7613, 0.7696, 0.9303], ["Ti", 0.0777, 0.4768, 0.7603], ["O", 0.8741, 0.8402, 0.9734], ["O", 0.1162, 0.4097, 0.8153], ["O", 0.4906, 0.7424, 0.6546], ["O", 0.6386, 0.6813, 0.7842], ["Ti", 0.4226, 0.2899, 0.6517], ["O", 0.0048, 0.841, 0.5422], ["Ti", 0.3577, 0.4151, 0.9152], ["O", 0.589, 0.1051, 0.8492], ["O", 0.621, 0.5867, 0.698], ["O", 0.6433, 0.6587, 0.9696], ["O", 0.4282, 0.5813, 0.7396], ["Ti", 0.4987, 0.247, 0.7685], ["O", 0.0496, 0.8104, 0.7281], ["O", 0.0671, 0.6168, 0.67], ["Ti", 0.6959, 0.513, 0.6455], ["O", 0.5415, 0.5069, 0.6308], ["O", 0.8393, 0.0645, 0.8864], ["Ti", 0.7336, 0.6297, 0.7355], ["Ti", 0.9693, 0.7322, 0.7912], ["Ti", 0.3722, 0.8446, 0.6653], ["O", 0.7471, 0.0144, 0.8092], ["O", 0.6813, 0.1128, 0.5952], ["Ti", 0.9832, 0.1203, 0.5988], ["Al", 0.6752, 0.2555, 0.6925], ["Ti", 0.3157, 0.4566, 0.7368], ["O", 0.2798, 0.7935, 0.8934], ["O", 0.1308, 0.0197, 0.681], ["Ti", 0.0417, 0.6841, 0.5473], ["O", 0.9203, 0.8865, 0.8078], ["O", 0.4872, 0.9097, 0.8174], ["Al", 0.2182, 0.6683, 0.9185], ["Al", 0.3889, 0.8687, 0.9242], ["O", 0.1315, 0.2036, 0.619], ["O", 0.4245, 0.9064, 0.4989], ["O", 0.7906, 0.443, 0.8486], ["O", 0.6185, 0.0886, 0.5], ["Ti", 0.9199, 0.9353, 0.8648], ["O", 0.911, 0.038, 0.5593], ["O", 0.8052, 0.846, 0.8841], ["Ti", 0.7533, 0.6221, 0.5543], ["O", 0.5282, 0.2671, 0.7062], ["O", 0.6798, 0.1085, 0.6808], ["O", 0.7552, 0.8982, 0.5927], ["Ti", 0.9813, 0.6472, 0.8923], ["O", 0.2573, 0.1577, 0.8785], ["Ti", 0.4595, 0.579, 0.671], ["Ti", 0.1578, 0.9256, 0.8875], ["Ti", 0.7177, 0.5699, 0.8341], ["O", 0.0964, 0.6977, 0.951], ["Ti", 0.128, 0.1923, 0.9086], ["Ti", 0.7846, 0.3483, 0.7817], ["Ti", 0.2158, 0.071, 0.6386], ["Al", 0.1839, 0.3252, 0.5935], ["O", 0.462, 0.2771, 0.8964], ["O", 0.1055, 0.1637, 0.9649], ["O", 0.0871, 0.6099, 0.4992], ["O", 0.9007, 0.4138, 0.5086], ["O", 0.4514, 0.0652, 0.562], ["O", 0.3195, 0.9402, 0.6197], ["Ti", 0.9914, 0.9393, 0.6925], ["O", 0.65, 0.911, 0.6604], ["Ti", 0.8337, 0.3582, 0.5564]]}, "structure_after_r2scan": {"lattice_angstrom": [[11.782, 0.0, 0.0], [0.0, 11.782, 0.0], [0.0, 0.0, 30.954]], "sites_fractional": [["Ga", 0.9873, 0.9962, 0.4657], ["In", 0.2095, 0.1989, 0.4846], ["Ga", 0.998, 0.4937, 0.4749], ["In", 0.2864, 0.795, 0.4771], ["Ga", 0.5136, 0.0024, 0.4691], ["In", 0.7182, 0.2155, 0.473], ["Ga", 0.5312, 0.5123, 0.4865], ["In", 0.771, 0.7741, 0.4654], ["As", 0.1185, 0.3615, 0.4331], ["As", 0.3766, 0.127, 0.4318], ["As", 0.1161, 0.8659, 0.4267], ["As", 0.3977, 0.6309, 0.4365], ["As", 0.606, 0.3717, 0.4315], ["As", 0.8848, 0.139, 0.4259], ["As", 0.6168, 0.8743, 0.4218], ["As", 0.8864, 0.6198, 0.426], ["Ga", 0.0043, 0.2574, 0.3794], ["In", 0.2495, 0.9995, 0.3809], ["Ga", 0.0002, 0.7446, 0.3792], ["In", 0.2549, 0.5013, 0.3865], ["Ga", 0.4932, 0.2508, 0.3818], ["In", 0.7552, 0.005, 0.3791], ["Ga", 0.4971, 0.7458, 0.38], ["In", 0.7438, 0.4938, 0.3821], ["As", 0.1151, 0.125, 0.333], ["As", 0.385, 0.375, 0.333], ["As", 0.1151, 0.625, 0.333], ["As", 0.385, 0.875, 0.333], ["As", 0.6151, 0.125, 0.333], ["As", 0.885, 0.375, 0.333], ["As", 0.6151, 0.625, 0.333], ["As", 0.885, 0.875, 0.333], ["Ga", 0.0, 0.0, 0.2855], ["In", 0.25, 0.25, 0.2855], ["Ga", 0.0, 0.5, 0.2855], ["In", 0.25, 0.75, 0.2855], ["Ga", 0.5, 0.0, 0.2855], ["In", 0.75, 0.25, 0.2855], ["Ga", 0.5, 0.5, 0.2855], ["In", 0.75, 0.75, 0.2855], ["As", 0.1151, 0.375, 0.2379], ["As", 0.385, 0.125, 0.2379], ["As", 0.1151, 0.875, 0.2379], ["As", 0.385, 0.625, 0.2379], ["As", 0.6151, 0.375, 0.2379], ["As", 0.885, 0.125, 0.2379], ["As", 0.6151, 0.875, 0.2379], ["As", 0.885, 0.625, 0.2379], ["Ga", 0.0, 0.25, 0.1903], ["In", 0.25, 0.0, 0.1903], ["Ga", 0.0, 0.75, 0.1903], ["In", 0.25, 0.5, 0.1903], ["Ga", 0.5, 0.25, 0.1903], ["In", 0.75, 0.0, 0.1903], ["Ga", 0.5, 0.75, 0.1903], ["In", 0.75, 0.5, 0.1903], ["As", 0.1151, 0.125, 0.1427], ["As", 0.385, 0.375, 0.1427], ["As", 0.1151, 0.625, 0.1427], ["As", 0.385, 0.875, 0.1427], ["As", 0.6151, 0.125, 0.1427], ["As", 0.885, 0.375, 0.1427], ["As", 0.6151, 0.625, 0.1427], ["As", 0.885, 0.875, 0.1427], ["Ga", 0.0004, 0.9979, 0.0938], ["In", 0.2471, 0.2524, 0.0942], ["Ga", 0.002, 0.4969, 0.0946], ["In", 0.2522, 0.7472, 0.0924], ["Ga", 0.4989, 0.0016, 0.0963], ["In", 0.7492, 0.2509, 0.0932], ["Ga", 0.4923, 0.5104, 0.0967], ["In", 0.7586, 0.7408, 0.0952], ["As", 0.1131, 0.3764, 0.0436], ["As", 0.386, 0.1271, 0.0476], ["As", 0.1117, 0.8735, 0.0445], ["As", 0.4031, 0.6401, 0.0454], ["As", 0.6155, 0.3935, 0.0514], ["As", 0.8852, 0.1211, 0.0436], ["As", 0.6179, 0.8732, 0.054], ["As", 0.8966, 0.621, 0.0442], ["Ga", 0.0125, 0.2343, 0.9975], ["In", 0.2533, 0.9995, 0.0005], ["Ga", 0.0013, 0.7501, 0.9917], ["In", 0.2785, 0.4915, 0.0072], ["Ga", 0.485, 0.2785, 0.0088], ["In", 0.7698, 0.9625, 0.0028], ["Ga", 0.5367, 0.806, 0.9855], ["In", 0.7382, 0.5222, 0.9987], ["O", 0.7658, 0.4673, 0.5888], ["O", 0.1714, 0.385, 0.7256], ["O", 0.9798, 0.4739, 0.8997], ["O", 0.5963, 0.2474, 0.9675], ["O", 0.2144, 0.5712, 0.7573], ["Al", 0.8565, 0.8912, 0.5459], ["O", 0.3402, 0.1558, 0.6583], ["O", 0.0547, 0.0323, 0.883], ["O", 0.7173, 0.2644, 0.5378], ["O", 0.9342, 0.8109, 0.6616], ["O", 0.1524, 0.6786, 0.5897], ["O", 0.2443, 0.8659, 0.5385], ["O", 0.4188, 0.6731, 0.8319], ["Ti", 0.5031, 0.5973, 0.7938], ["O", 0.3901, 0.347, 0.7728], ["O", 0.6904, 0.6606, 0.608], ["Ti", 0.3611, 0.8203, 0.8276], ["O", 0.2259, 0.9406, 0.9375], ["O", 0.3241, 0.3491, 0.6125], ["O", 0.6555, 0.897, 0.7532], ["O", 0.7732, 0.7616, 0.5322], ["O", 0.6628, 0.5695, 0.5109], ["Ti", 0.9554, 0.6816, 0.6946], ["O", 0.5178, 0.4762, 0.9216], ["Ti", 0.5867, 0.9824, 0.7119], ["O", 0.9862, 0.5938, 0.7521], ["O", 0.7449, 0.4275, 0.9401], ["O", 0.3726, 0.3555, 0.979], ["O", 0.248, 0.2853, 0.5418], ["Ti", 0.446, 0.1238, 0.8728], ["O", 0.476, 0.7456, 0.9312], ["O", 0.1387, 0.59, 0.8773], ["O", 0.1043, 0.05, 0.504], ["O", 0.1153, 0.0044, 0.5949], ["O", 0.9055, 0.0519, 0.6464], ["Ti", 0.6288, 0.8008, 0.6161], ["Al", 0.8067, 0.9011, 0.7683], ["O", 0.7101, 0.358, 0.6606], ["O", 0.1151, 0.7336, 0.8032], ["O", 0.7661, 0.4935, 0.7711], ["O", 0.241, 0.949, 0.8364], ["O", 0.5755, 0.4941, 0.8279], ["Ti", 0.4065, 0.3416, 0.5562], ["Ti", 0.0218, 0.2597, 0.8118], ["Ti", 0.7533, 0.1295, 0.8511], ["O", 0.6646, 0.8785, 0.9555], ["O", 0.4437, 0.9364, 0.6998], ["Al", 0.2445, 0.0984, 0.8253], ["O", 0.4261, 0.9953, 0.9014], ["O", 0.0278, 0.8168, 0.8838], ["O", 0.8887, 0.9738, 0.7293], ["O", 0.2987, 0.4373, 0.8669], ["O", 0.3874, 0.1414, 0.8158], ["O", 0.3191, 0.5846, 0.6479], ["O", 0.3925, 0.4106, 0.6876], ["O", 0.8271, 0.5889, 0.6839], ["O", 0.4359, 0.4743, 0.5312], ["O", 0.0338, 0.2748, 0.8719], ["O", 0.3991, 0.8893, 0.984], ["Ti", 0.3963, 0.9201, 0.5614], ["Ti", 0.1983, 0.7282, 0.7488], ["O", 0.9058, 0.6438, 0.8404], ["O", 0.127, 0.1572, 0.7988], ["Ti", 0.6109, 0.3284, 0.921], ["O", 0.8609, 0.2148, 0.8183], ["O", 0.3141, 0.8042, 0.7729], ["O", 0.8751, 0.6481, 0.9357], ["O", 0.2595, 0.7712, 0.6939], ["O", 0.5479, 0.0778, 0.7607], ["Ti", 0.1383, 0.4281, 0.875], ["Al", 0.5964, 0.9865, 0.8036], ["O", 0.8605, 0.9222, 0.4875], ["Ti", 0.1733, 0.5694, 0.6294], ["O", 0.7789, 0.2645, 0.7335], ["O", 0.6298, 0.2833, 0.7944], ["O", 0.6745, 0.6425, 0.8846], ["O", 0.5145, 0.8328, 0.5793], ["O", 0.9341, 0.2567, 0.5846], ["O", 0.9325, 0.2856, 0.9497], ["O", 0.189, 0.3374, 0.9224], ["O", 0.121, 0.4452, 0.6023], ["O", 0.9141, 0.6114, 0.5623], ["Ti", 0.5758, 0.1606, 0.5566], ["O", 0.8325, 0.747, 0.749], ["Ti", 0.7518, 0.0149, 0.6342], ["Ti", 0.8603, 0.3646, 0.908], ["Al", 0.1153, 0.9391, 0.5451], ["O", 0.7275, 0.2556, 0.8915], ["O", 0.5137, 0.2653, 0.6009], ["Al", 0.5601, 0.6228, 0.9213], ["O", 0.9572, 0.3567, 0.7694], ["O", 0.4824, 0.2524, 0.52], ["O", 0.2987, 0.5493, 0.9417], ["Ti", 0.7619, 0.7636, 0.9337], ["Ti", 0.0797, 0.4644, 0.7598], ["O", 0.8746, 0.8358, 0.9739], ["O", 0.117, 0.4027, 0.8153], ["O", 0.4915, 0.7308, 0.6561], ["O", 0.6415, 0.6649, 0.786], ["Ti", 0.4231, 0.2801, 0.6517], ["O", 0.0058, 0.8333, 0.5433], ["Ti", 0.3653, 0.4075, 0.917], ["O", 0.59, 0.0931, 0.8502], ["O", 0.6234, 0.5752, 0.6992], ["O", 0.6488, 0.6563, 0.9683], ["O", 0.4297, 0.5712, 0.74], ["Ti", 0.5034, 0.2339, 0.7697], ["O", 0.0513, 0.7999, 0.729], ["O", 0.071, 0.6037, 0.6723], ["Ti", 0.6976, 0.5013, 0.6464], ["O", 0.5435, 0.4972, 0.6318], ["O", 0.8385, 0.0551, 0.8873], ["Ti", 0.7379, 0.6145, 0.7363], ["Ti", 0.9699, 0.7196, 0.7932], ["Ti", 0.3734, 0.8336, 0.6658], ["O", 0.7485, 0.0013, 0.8108], ["O", 0.6813, 0.1025, 0.597], ["Ti", 0.984, 0.1121, 0.5998], ["Al", 0.6773, 0.2433, 0.694], ["Ti", 0.3193, 0.4438, 0.7378], ["O", 0.2833, 0.7809, 0.8909], ["O", 0.1336, 0.0084, 0.6829], ["Ti", 0.0434, 0.6767, 0.5486], ["O", 0.92, 0.8733, 0.8082], ["O", 0.4887, 0.8948, 0.8217], ["Al", 0.2201, 0.6589, 0.9172], ["Al", 0.3738, 0.8699, 0.9279], ["O", 0.1336, 0.1937, 0.6201], ["O", 0.4247, 0.9021, 0.4999], ["O", 0.7963, 0.4313, 0.8501], ["O", 0.6196, 0.0815, 0.5016], ["Ti", 0.9131, 0.9234, 0.8656], ["O", 0.912, 0.0301, 0.5602], ["O", 0.8017, 0.8339, 0.8843], ["Ti", 0.755, 0.6136, 0.5551], ["O", 0.5321, 0.2551, 0.7091], ["O", 0.6789, 0.0959, 0.6829], ["O", 0.7575, 0.8889, 0.5943], ["Ti", 0.9827, 0.6353, 0.8946], ["O", 0.2537, 0.1473, 0.8807], ["Ti", 0.4619, 0.5698, 0.6725], ["Ti", 0.1534, 0.9155, 0.8866], ["Ti", 0.7166, 0.5565, 0.836], ["O", 0.0964, 0.6888, 0.9494], ["Ti", 0.1296, 0.1891, 0.9112], ["Ti", 0.7886, 0.3345, 0.7819], ["Ti", 0.2165, 0.0599, 0.6399], ["Al", 0.1851, 0.3153, 0.5943], ["O", 0.4656, 0.272, 0.898], ["O", 0.1225, 0.146, 0.9685], ["O", 0.0891, 0.6032, 0.5007], ["O", 0.9015, 0.4096, 0.5099], ["O", 0.4526, 0.0584, 0.5637], ["O", 0.3198, 0.9311, 0.6209], ["Ti", 0.9945, 0.9261, 0.694], ["O", 0.6536, 0.8982, 0.6625], ["Ti", 0.8362, 0.3506, 0.5573]]}, "definitions": "The barrier for holes is the channel's valence edge less the insulator's, and that for electrons is the insulator's conduction edge less the channel's. By our own rule, the glass's valence edge passes over one filled level for every 20 anions, which in oxides usually puts it 0.2 to 0.7 eV under the highest, and with nitrogen can put it further. Its conduction edge passes over up to as many empty levels that are spread over fewer than ten atoms.", "run_times": ["r²SCAN and HSE06 on the channel's crystal in our DFT code (8 atoms): 279 s on 16 vCPUs (AMD EPYC).", "melt, quench and vibrations of the glass with PET-MAD, 6 runs (116 atoms): 2,775 to 2,867 s each on 4 vCPUs (AMD EPYC).", "r²SCAN relaxation of the glass in our DFT code, 6 runs (116 atoms): 217 to 786 s each on 16 vCPUs (AMD EPYC, Intel Xeon).", "levels of the glass in our DFT code, once with HSE06 and twice with dielectric-dependent PBE0, 6 runs (116 atoms): 371 to 501 s each on 16 vCPUs (AMD EPYC, Intel Xeon).", "melt and quench of the insulator on the channel with PET-MAD, 10 runs (245 atoms): 866 to 1,718 s each on 16 vCPUs (AMD EPYC, Intel Xeon).", "r²SCAN relaxation of the stack in our DFT code, 10 runs (245 atoms): 226 to 738 s each on 16 vCPUs (AMD EPYC, Intel Xeon)."]}